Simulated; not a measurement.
{"series": "Ions by the loss of NMe2 from Hf(NH2)ₙ(NMe2)2, in the gas", "what_changes": "the number of NH2 ligands, n", "about": "These values are gathered from the members' own records, and the series may have further members that aren't given here. A pair of members is compared in the methods that have both. The methods disagree on it if two put it in opposite orders, each by more than any stated margin, and it's otherwise too close to tell if one is within that margin. Signs are counted likewise. A percentage is null where the mean size is within the margin. Agreement between methods doesn't show that they're right.", "quantities": [{"quantity": "the threshold at 0 K of dissociative attachment, with the electron on what is lost, in eV", "methods_and_checks": ["A threshold is the least energy that an electron has to bring for the parts at rest, with no barrier or resonance calculated, and a negative one means that the step gives out energy. Single points in PySCF, in a triple-zeta basis with diffuse functions (quadruple zeta for CCSD(T)), on ωB97X-D3(BJ) structures, with a shared spin–orbit shift and, unless the value is vertical, zero-point energy. A member may never have been made. Each ion has the lowest form that any start reached. Other isomers weren't searched for, and may lie lower. Thresholds of attachment aren't checked against measurements."], "members": [{"member": "e⁻ + Hf(NMe2)2 → Hf(NMe2) + NMe2⁻", "ωB97M-V": 3.42, "PBE0-D3(BJ)": 3.42, "r²SCAN-D4": 3.29, "B2GP-PLYP-D3(BJ)": 3.55, "CCSD(T)": 3.55}, {"member": "e⁻ + Hf(NH2)(NMe2)2 → Hf(NH2)(NMe2) + NMe2⁻", "ωB97M-V": 3.22, "PBE0-D3(BJ)": 3.41, "r²SCAN-D4": 3.64, "B2GP-PLYP-D3(BJ)": 3.36}, {"member": "e⁻ + Hf(NH2)2(NMe2)2 → Hf(NH2)2(NMe2) + NMe2⁻", "ωB97M-V": 3.62, "PBE0-D3(BJ)": 3.48, "r²SCAN-D4": 3.39, "B2GP-PLYP-D3(BJ)": 3.68}], "agreement": {"margin": 0.05, "all methods": {"on_each_member's_sign": {"agree": 3, "disagree": 0}, "on_each_pair's_order": {"agree": 1, "disagree": 2}}, "PBE0-D3(BJ) against ωB97M-V": {"on_each_member's_sign": {"agree": 3, "disagree": 0}, "on_each_pair's_order": {"agree": 2, "disagree": 0, "too_close_to_tell": 1}, "mean_difference": 0.0167, "mean_absolute_difference_as_percent_of_the_mean_size": 3.2, "mean_absolute_difference_in_changes_between_members_as_percent_of_their_mean_size": 82.5}, "r²SCAN-D4 against ωB97M-V": {"on_each_member's_sign": {"agree": 3, "disagree": 0}, "on_each_pair's_order": {"agree": 1, "disagree": 2}, "mean_difference": 0.02, "mean_absolute_difference_as_percent_of_the_mean_size": 7.6, "mean_absolute_difference_in_changes_between_members_as_percent_of_their_mean_size": 162.5}, "B2GP-PLYP-D3(BJ) against ωB97M-V": {"on_each_member's_sign": {"agree": 3, "disagree": 0}, "on_each_pair's_order": {"agree": 3, "disagree": 0}, "mean_difference": 0.11, "mean_absolute_difference_as_percent_of_the_mean_size": 3.2, "mean_absolute_difference_in_changes_between_members_as_percent_of_their_mean_size": 20.0}}}, {"quantity": "the threshold at 0 K of dissociative ionisation, in eV", "methods_and_checks": ["A threshold is the least energy that an electron has to bring for the parts at rest, with no barrier or resonance calculated, and a negative one means that the step gives out energy. Single points in PySCF, in a triple-zeta basis with diffuse functions (quadruple zeta for CCSD(T)), on ωB97X-D3(BJ) structures, with a shared spin–orbit shift and, unless the value is vertical, zero-point energy. A member may never have been made. Each ion has the lowest form that any start reached. Other isomers weren't searched for, and may lie lower. The check that follows covers only the members that are marked as within it. On 16 measured thresholds of dissociative ionisation (of halomethanes, three hydrides and three carbonyls), ωB97M-V is off by a mean of 0.25 eV (2.1%), which passes the limit of 3% that was set beforehand, as do its trends."], "members": [{"member": "e⁻ + Hf(NMe2)2 → Hf(NMe2)⁺ + NMe2 + 2 e⁻", "note": "In the reference determinant of CCSD(T), Hf(NMe2)⁺ is a mixture of spins (⟨S²⟩ is 0.42, against 0.00 for a pure singlet), which makes CCSD(T) less sure.", "ωB97M-V": 9.78, "PBE0-D3(BJ)": 9.71, "r²SCAN-D4": 9.57, "B2GP-PLYP-D3(BJ)": 9.82, "CCSD(T)": 9.99}, {"member": "e⁻ + Hf(NH2)(NMe2)2 → Hf(NH2)(NMe2)⁺ + NMe2 + 2 e⁻", "ωB97M-V": 9.8, "PBE0-D3(BJ)": 9.67, "r²SCAN-D4": 9.69, "B2GP-PLYP-D3(BJ)": 9.8}, {"member": "e⁻ + Hf(NH2)2(NMe2)2 → Hf(NH2)2(NMe2)⁺ + NMe2 + 2 e⁻", "ωB97M-V": 9.65, "PBE0-D3(BJ)": 9.47, "r²SCAN-D4": 9.42, "B2GP-PLYP-D3(BJ)": 9.7}], "agreement": {"margin": 0.05, "all methods": {"on_each_member's_sign": {"agree": 3, "disagree": 0}, "on_each_pair's_order": {"agree": 2, "disagree": 0, "too_close_to_tell": 1}}, "PBE0-D3(BJ) against ωB97M-V": {"on_each_member's_sign": {"agree": 3, "disagree": 0}, "on_each_pair's_order": {"agree": 2, "disagree": 0, "too_close_to_tell": 1}, "mean_difference": -0.127, "mean_absolute_difference_as_percent_of_the_mean_size": 1.3, "mean_absolute_difference_in_changes_between_members_as_percent_of_their_mean_size": 73.3}, "r²SCAN-D4 against ωB97M-V": {"on_each_member's_sign": {"agree": 3, "disagree": 0}, "on_each_pair's_order": {"agree": 2, "disagree": 0, "too_close_to_tell": 1}, "mean_difference": -0.183, "mean_absolute_difference_as_percent_of_the_mean_size": 1.9, "mean_absolute_difference_in_changes_between_members_as_percent_of_their_mean_size": 80.0}, "B2GP-PLYP-D3(BJ) against ωB97M-V": {"on_each_member's_sign": {"agree": 3, "disagree": 0}, "on_each_pair's_order": {"agree": 2, "disagree": 0, "too_close_to_tell": 1}, "mean_difference": 0.03, "mean_absolute_difference_as_percent_of_the_mean_size": 0.3, "mean_absolute_difference_in_changes_between_members_as_percent_of_their_mean_size": 33.3}}}, {"quantity": "the threshold at 0 K of dissociative attachment, with the electron on what remains, in eV", "methods_and_checks": ["A threshold is the least energy that an electron has to bring for the parts at rest, with no barrier or resonance calculated, and a negative one means that the step gives out energy. Single points in PySCF, in a triple-zeta basis with diffuse functions (quadruple zeta for CCSD(T)), on ωB97X-D3(BJ) structures, with a shared spin–orbit shift and, unless the value is vertical, zero-point energy. A member may never have been made. Each ion has the lowest form that any start reached. Other isomers weren't searched for, and may lie lower. Thresholds of attachment aren't checked against measurements."], "members": [{"member": "e⁻ + Hf(NH2)(NMe2)2 → Hf(NH2)(NMe2)⁻ + NMe2", "ωB97M-V": 3.68, "PBE0-D3(BJ)": 3.64, "r²SCAN-D4": 3.66, "B2GP-PLYP-D3(BJ)": 3.8}, {"member": "e⁻ + Hf(NH2)2(NMe2)2 → Hf(NH2)2(NMe2)⁻ + NMe2", "ωB97M-V": 3.88, "PBE0-D3(BJ)": 3.73, "r²SCAN-D4": 3.69, "B2GP-PLYP-D3(BJ)": 3.84}], "agreement": {"margin": 0.05, "all methods": {"on_each_member's_sign": {"agree": 2, "disagree": 0}, "on_each_pair's_order": {"agree": 0, "disagree": 0, "too_close_to_tell": 1}}, "PBE0-D3(BJ) against ωB97M-V": {"on_each_member's_sign": {"agree": 2, "disagree": 0}, "on_each_pair's_order": {"agree": 1, "disagree": 0}, "mean_difference": -0.095, "mean_absolute_difference_as_percent_of_the_mean_size": 2.5, "mean_absolute_difference_in_changes_between_members_as_percent_of_their_mean_size": 55.0}, "r²SCAN-D4 against ωB97M-V": {"on_each_member's_sign": {"agree": 2, "disagree": 0}, "on_each_pair's_order": {"agree": 0, "disagree": 0, "too_close_to_tell": 1}, "mean_difference": -0.105, "mean_absolute_difference_as_percent_of_the_mean_size": 2.8, "mean_absolute_difference_in_changes_between_members_as_percent_of_their_mean_size": 85.0}, "B2GP-PLYP-D3(BJ) against ωB97M-V": {"on_each_member's_sign": {"agree": 2, "disagree": 0}, "on_each_pair's_order": {"agree": 0, "disagree": 0, "too_close_to_tell": 1}, "mean_difference": 0.04, "mean_absolute_difference_as_percent_of_the_mean_size": 2.1, "mean_absolute_difference_in_changes_between_members_as_percent_of_their_mean_size": 80.0}}}]}